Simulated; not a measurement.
{"material": "Y3Ge4", "space_group": "Cmcm (63)", "method": "Plane-wave PAW DFT in our DFT code, on a perfect, fully ordered crystal, which may really be disordered, or stable only at another pressure or temperature. The main method, r²SCAN, relaxed it at 0 K within its space group, and searched its primitive cell for a lower electronic or magnetic state. Its Fermi surface is in r²SCAN, PBEsol, LAK (the meta-GGA of Lebeda, Aschebrock and Kümmel), HSE06 and r²SCAN with spin–orbit coupling, all from that structure and any moments, with no further search. Spin–orbit coupling is left out unless it's named. The interpolated bands were cut into sheets at a row of energies, for a thermal mean at 295 K, and Chambers's formula was summed over the electrons' semiclassical orbits on them, without magnetic breakdown. Except in any section on phonons, the scattering isn't calculated. Every state is assumed to have either the same mean free path λ or the same relaxation time, whose size then cancels from the weak-field Hall coefficient. In r²SCAN with spin–orbit coupling the sheets are the program's coarser ones, since the run with the usual ones failed. The Hall tensors for assumed scattering in r²SCAN with spin–orbit coupling, at 295 K, and any bands' parts of them, come instead from further runs, in which our own code summed the weak-field limit of Chambers's formula over the sheets' triangles, with no orbits. Those sheets were cut at the usual accuracy, though in r²SCAN with spin–orbit coupling without the program's optional refinement.", "definitions": "The Hall tensor R is that of E = (R B) × J, and is negative for electrons. Its mean is a third of its trace. The Hall density is 1/|eR|, from that mean, and counts the carriers only for a single round pocket. ρλ is the resistivity times an equal path, and its mean is that of the mean conductivity. The Hall mobility is the size of the mean R over the mean resistivity, so in an anisotropic metal it mixes directions. It's left out where the anisotropy is extreme, or puts it above the mobility for every choice of axes. The ballistic conductance is per area of the named plane. x lies along a, y in the plane of a and b, and z at right angles to both.", "tests": "Our tests, as shares of a Hall tensor's largest component (or of 0.5e-10 m³/C, if that is more), for assumed scattering: in the main method, finer meshes and sheets moved about 4,000 metals' tensors at 0 K by a median 0.3%, about one in 100 by over 10%, and the worst by 56%. Our own sum over the triangles stands in for the orbits where the usual sheets failed, where ρλ differs over tenfold between directions, or where the tensors at 0 and 295 K lie very far apart. In PBEsol, VASP with BoltzTraP2 repeated 131 cells of up to 8 atoms within a median 2.5% for equal paths and 5% for equal times, though a tenth were over about 20% off, and the worst 73%. The finer settings moved the mean transverse magnetoresistance at 100 T nm by a median 0.3% of itself and up to 20%, where it's over 0.001%. HSE06's k-mesh is twice as coarse as the others', and neither it nor the phonons' meshes were tested.", "lab_check": "Our Hall coefficients missed their lab check, which was fixed beforehand for equal paths. In 15 nonmagnetic compounds at room temperature, two of them silicides and none an aluminide, the main method's differed from the measured ones by a median 59%, with one sign wrong, and 5 of 14 elements' signs were wrong too. For equal times the compounds' differed by 57%, with no sign wrong. With the phonons' own scattering they differed by 39%, with no sign wrong, in the 14 that gave a value. Most of the measurements are of films or were read off figures, and three doubtful ones were left out. Other studies of three of our worst misses, which we looked for only afterwards, differ from those used by up to tenfold and lie nearer to ours, so these figures may overstate our errors up to twofold.", "series": ["The Ge–Y system: Hall coefficients"], "doubts": ["Some of these results are doubtful; see the notes after them."], "with_the_phonons'_scattering": "Its phonons weren't calculated, so its stability is unchecked too.", "Hall_coefficient_at_295_K_for_assumed_scattering_1e-10_m3_C": {"r²SCAN": {"equal_mean_free_paths": {"field along a": 2.26, "field along b": 11.4, "field along c": 6.79, "mean": 6.82}, "equal_relaxation_times": {"field along a": 7.26, "field along b": 11.6, "field along c": 10.3, "mean": 9.75}}, "PBEsol": {"equal_mean_free_paths": {"field along a": 1.36, "field along b": 11.1, "field along c": 6.24, "mean": 6.24}, "equal_relaxation_times": {"field along a": 6.45, "field along b": 10.8, "field along c": 10.0, "mean": 9.07}}, "LAK": {"equal_mean_free_paths": {"field along a": 2.18, "field along b": 11.4, "field along c": 6.78, "mean": 6.8}, "equal_relaxation_times": {"field along a": 6.7, "field along b": 11.7, "field along c": 10.4, "mean": 9.57}}, "HSE06": {"equal_mean_free_paths": {"field along a": 2.03, "field along b": 11.6, "field along c": 6.87, "mean": 6.84}, "equal_relaxation_times": {"field along a": 6.95, "field along b": 11.8, "field along c": 10.1, "mean": 9.61}}, "r²SCAN with spin–orbit coupling": {"equal_mean_free_paths": {"field along a": 1.9, "field along b": 11.7, "field along c": 6.81, "mean": 6.8}, "equal_relaxation_times": {"field along a": 7.11, "field along b": 11.9, "field along c": 10.2, "mean": 9.76}}}, "its_mean_for_equal_paths": {"sign": "All 5 methods with a value have it positive, though they share that assumption.", "range_across_methods_1e-10_m3_C": 0.6, "as_percent_of_their_mean_size": 9.0}, "from_that_mean": {"r²SCAN": {"sign": "as of holes", "Hall_density_1e22_per_cm3": 0.915, "Hall_density_per_atom": 0.203, "Hall_mobility_for_each_nm_of_path_cm2_V_s": 2.34}, "PBEsol": {"sign": "as of holes", "Hall_density_1e22_per_cm3": 1.0, "Hall_density_per_atom": 0.222, "Hall_mobility_for_each_nm_of_path_cm2_V_s": 2.21}, "LAK": {"sign": "as of holes", "Hall_density_1e22_per_cm3": 0.918, "Hall_density_per_atom": 0.203, "Hall_mobility_for_each_nm_of_path_cm2_V_s": 2.36}, "HSE06": {"sign": "as of holes", "Hall_density_1e22_per_cm3": 0.913, "Hall_density_per_atom": 0.202, "Hall_mobility_for_each_nm_of_path_cm2_V_s": 2.35}, "r²SCAN with spin–orbit coupling": {"sign": "as of holes", "Hall_density_1e22_per_cm3": 0.917, "Hall_density_per_atom": 0.203, "Hall_mobility_for_each_nm_of_path_cm2_V_s": 2.32}}, "by_band_in_r²SCAN_for_equal_paths": {"about": "The bands near the Fermi level, upwards in energy, but for those with next to no part. Two that a screw axis sticks together on a face of the zone count as one.", "bands": [{"percent_of_the_conductivity": 0.2, "part_of_the_mean_Hall_coefficient_1e-10_m3_C": 0.196}, {"percent_of_the_conductivity": 28.1, "part_of_the_mean_Hall_coefficient_1e-10_m3_C": 5.02}, {"percent_of_the_conductivity": 71.7, "part_of_the_mean_Hall_coefficient_1e-10_m3_C": 1.65}, {"percent_of_the_conductivity": 0.0, "part_of_the_mean_Hall_coefficient_1e-10_m3_C": -0.044}]}, "magnetoresistance": {"about": "The rise of the resistivity in a field, in % and to no finer than 0.001, for equal paths. It depends only on the field times the path. A mean is over fields and currents along x, y and z. These values have no lab check.", "transverse_mean": {"r²SCAN": {"100 T nm": 1.5, "1000 T nm": 39.0}, "PBEsol": {"100 T nm": 1.9, "1000 T nm": 41.0}, "LAK": {"100 T nm": 1.7, "1000 T nm": 40.0}, "HSE06": {"100 T nm": 1.6, "1000 T nm": 39.0}, "r²SCAN with spin–orbit coupling": {"100 T nm": 2.6, "1000 T nm": 55.0}}, "longitudinal_mean": {"r²SCAN": {"100 T nm": 0.66, "1000 T nm": 8.6}, "PBEsol": {"100 T nm": 0.75, "1000 T nm": 10.0}, "LAK": {"100 T nm": 0.69, "1000 T nm": 9.1}, "HSE06": {"100 T nm": 0.67, "1000 T nm": 8.7}, "r²SCAN with spin–orbit coupling": {"100 T nm": 0.64, "1000 T nm": 8.0}}, "in_r²SCAN_at_100_T_nm": {"field along x": {"current along x": 0.75, "current along y": 1.3, "current along z": 2.1}, "field along y": {"current along x": 1.2, "current along y": 0.34, "current along z": 1.5}, "field along z": {"current along x": 2.0, "current along y": 1.1, "current along z": 0.88}}}, "Fermi_surface": {"r²SCAN": {"rho_lambda_1e-16_ohm_m2": {"along a": 24.8, "along b": 39.8, "along c": 26.7, "mean": 29.1}, "mean_speed_1e5_m_s": 5.59, "ballistic_conductance_1e15_S_m2": {"(001)": 0.277, "(100)": 0.287, "(010)": 0.222, "(110)": 0.281, "(101)": 0.286, "(011)": 0.231, "(111)": 0.28}}, "PBEsol": {"rho_lambda_1e-16_ohm_m2": {"along a": 23.6, "along b": 37.6, "along c": 26.8, "mean": 28.2}, "mean_speed_1e5_m_s": 5.1, "ballistic_conductance_1e15_S_m2": {"(001)": 0.28, "(100)": 0.301, "(010)": 0.234, "(110)": 0.293, "(101)": 0.298, "(011)": 0.239, "(111)": 0.291}}, "LAK": {"rho_lambda_1e-16_ohm_m2": {"along a": 24.5, "along b": 39.1, "along c": 26.6, "mean": 28.8}, "mean_speed_1e5_m_s": 5.72, "ballistic_conductance_1e15_S_m2": {"(001)": 0.28, "(100)": 0.29, "(010)": 0.226, "(110)": 0.284, "(101)": 0.289, "(011)": 0.233, "(111)": 0.283}}, "HSE06": {"rho_lambda_1e-16_ohm_m2": {"along a": 24.4, "along b": 39.4, "along c": 27.3, "mean": 29.1}, "mean_speed_1e5_m_s": 6.33, "ballistic_conductance_1e15_S_m2": {"(001)": 0.274, "(100)": 0.29, "(010)": 0.224, "(110)": 0.284, "(101)": 0.288, "(011)": 0.231, "(111)": 0.282}}, "r²SCAN with spin–orbit coupling": {"rho_lambda_1e-16_ohm_m2": {"along a": 24.6, "along b": 39.6, "along c": 27.3, "mean": 29.3}, "mean_speed_1e5_m_s": 5.53, "ballistic_conductance_1e15_S_m2": {"(001)": 0.272, "(100)": 0.286, "(010)": 0.222, "(110)": 0.281, "(101)": 0.285, "(011)": 0.23, "(111)": 0.279}}}, "at_0_K": {"Hall_coefficient_1e-10_m3_C": {"r²SCAN": {"equal_mean_free_paths": {"field along a": 3.04, "field along b": 11.4, "field along c": 6.93, "mean": 7.14}, "equal_relaxation_times": {"field along a": 7.28, "field along b": 11.6, "field along c": 10.3, "mean": 9.71}}}, "largest_change_of_a_component_with_finer_meshes_and_sheets_in_r²SCAN": {"equal_mean_free_paths": {"1e-10_m3_C": 0.021, "percent_of_the_largest_component": 0.2}, "equal_relaxation_times": {"1e-10_m3_C": 0.022, "percent_of_the_largest_component": 0.2}}}, "copper_calculated_likewise": {"Hall_coefficient_at_295_K_1e-10_m3_C": {"with_the_phonons'_scattering": {"r²SCAN": -0.399, "PBEsol": -0.389, "RPBE": -0.477}, "equal_mean_free_paths": {"r²SCAN": -0.357, "PBEsol": -0.358, "LAK": -0.35, "HSE06": -0.375}, "equal_relaxation_times": {"r²SCAN": -0.452, "PBEsol": -0.453, "LAK": -0.444, "HSE06": -0.472}}, "transverse_magnetoresistance_at_100_T_nm_percent": {"r²SCAN": 0.027, "PBEsol": 0.027, "LAK": 0.027, "HSE06": 0.028}}, "structure_in_r²SCAN": {"conventional_cell": {"lengths_A": [4.078, 10.6694, 14.2591], "angles_deg": [90.0, 90.0, 90.0]}, "primitive_vectors_A": [[2.039, -5.3347, 0.0], [2.039, 5.3347, 0.0], [0.0, 0.0, 14.2591]], "fractional_sites": [["Y", 0.9542, 0.0458, 0.25], ["Y", 0.0458, 0.9542, 0.75], ["Y", 0.6693, 0.3307, 0.0965], ["Y", 0.3307, 0.6693, 0.5965], ["Y", 0.6693, 0.3307, 0.4035], ["Y", 0.3307, 0.6693, 0.9035], ["Ge", 0.0, 0.0, 0.0], ["Ge", 0.0, 0.0, 0.5], ["Ge", 0.2271, 0.7729, 0.25], ["Ge", 0.7729, 0.2271, 0.75], ["Ge", 0.6202, 0.3798, 0.6091], ["Ge", 0.3798, 0.6202, 0.1091], ["Ge", 0.6202, 0.3798, 0.8909], ["Ge", 0.3798, 0.6202, 0.3909]]}, "notes_on_the_results": {"doubts": ["In HSE06 the program warned of a possible lower state, with a gap or unpaired spins, though true metals can get that warning too. None was searched for."]}, "run_times": ["r²SCAN relaxation of the crystal, with a search for lower electronic states, in our DFT code (14 atoms): 370 s on 32 vCPUs (Intel Xeon).", "r²SCAN Fermi sheets at 295 K, with their orbits in a magnetic field, in our DFT code (14 atoms): 250 s on 16 vCPUs (AMD EPYC).", "r²SCAN Fermi sheets at 0 K, with their orbits in a magnetic field, in our DFT code, 2 runs (14 atoms): 88 to 130 s each on 16 vCPUs (Intel Xeon).", "PBEsol Fermi sheets at 295 K, with their orbits in a magnetic field, in our DFT code (14 atoms): 257 s on 16 vCPUs (AMD EPYC).", "LAK Fermi sheets at 295 K, with their orbits in a magnetic field, in our DFT code (14 atoms): 260 s on 16 vCPUs (Intel Xeon).", "HSE06 Fermi sheets at 295 K, with their orbits in a magnetic field, in our DFT code (14 atoms): 471 s on 16 vCPUs (Intel Xeon).", "r²SCAN with spin–orbit coupling Fermi sheets at 295 K, with their orbits in a magnetic field, in our DFT code, in which at least one calculation stopped for want of memory: 447 s on 16 vCPUs (AMD EPYC).", "r²SCAN with spin–orbit coupling Fermi sheets at 295 K, with their orbits in a magnetic field, in our DFT code (14 atoms): 217 s on 16 vCPUs (AMD EPYC 9755).", "r²SCAN with spin–orbit coupling Fermi sheets at 295 K, for the sum over their triangles, in our DFT code (14 atoms): 233 s on 16 vCPUs (AMD EPYC)."]}